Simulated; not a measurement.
{"formula": "AgTi2(PO4)3", "space_group": "R-3c", "property": "lattice thermal conductivity", "of": {"temperature_K": 300}, "method": {"name": "the phonons' Boltzmann equation with three-phonon, four-phonon and isotope scattering, and wave-like tunnelling between branches, on forces from r²SCAN", "program": "The DFT code, phono3py 4.13 and FourPhonon 1.3, with our own scripts for the force constants", "known_error": "In our tests near 300 K, some in PBEsol, crystals that were too anharmonic for this method or had imaginary modes came out at 0.3 to 4 times the measured value."}, "notes": ["The crystal is taken as perfectly ordered, and any mixing of its elements on one kind of site, as in a solid solution, would usually lower the conductivity, and greatly if their masses differ widely.", "Wavevectors q are in the reciprocal axes of the conventional cell.", "The remaining notes are on the crystal's structure and ground state.", "r²SCAN puts Cu's and Ag's filled d levels too high, so such a compound's gap is typically 0.8 to 1.5 eV too narrow, and can close."], "caution": "Some of these results are doubtful; see the notes after them.", "values": {"conductivity_W_per_m_K": null}, "structure": {"cell": {"a": 8.536, "c": 22.074}, "sites": [["Ag", "6b", 0, 0, 0], ["Ti", "12c", 0, 0, 0.1455], ["P", "18e", 0.2859, 0, 0.25], ["O", "36f", 0.0269, 0.1981, 0.1935], ["O", "36f", 0.0285, 0.1935, 0.9098]], "relaxed_in": "r²SCAN", "starting_structure": "a calculated one from the Materials Cloud three-dimensional crystals database, as copied in the data set Massive Atomic Diversity"}, "ground_state": {"method": "r²SCAN", "program": "dft", "energy_above_hull_meV_per_atom": 0, "magnetic_order": "none"}, "notes_on_the_results": {"notes": ["The conductivity isn't settled, since the calculation gives its phonons a mean width of 10.3% of their frequencies, which is too wide for the method, whose limit is 8%. That width may be the method's error, since the crystal has stiff bonds, with phonons up to 1236 cm⁻¹, and where such bonds swing, as in a molecular ion, this method can overstate four-phonon scattering. Without four-phonon scattering, whose calculated rates are unsure once they are so high, the mean width would be 6.3%. The fitted force constants give no imaginary phonon.", "The solution itself came to 1.39 W/(m K), as a mean over directions. That and the figures below may be far off, and count as no values. In our tests, crystals that were too anharmonic mostly came out at 0.4 to 0.9 times their measured conductivities, but CuI at 4 times. The force constants were fitted to the forces in 40 randomly displaced supercells, with Born charges found by perturbation theory with r²SCAN.", "By direction, the solution came to 1.40 W/(m K) in the plane of a and b, and 1.38 along c.", "The heat capacity is 2.13 MJ/(m³ K). In displacements as large as classical thermal motion's, the cubic forces are 13% of the harmonic ones. The strongest bonds set that figure, which says little of a loosely held atom. Over all the modes, most of which carry little heat, the phonons' widths are on average 10.3% of their frequencies, and would be 6.3% without four-phonon scattering. Four-phonon collisions make 23% of the scattering of those that carry the heat.", "Half of the heat is carried by phonons below 203 cm⁻¹, and nine tenths below 430, in a spectrum that reaches 1236 and whose widest gap runs from 670 to 983. Half is carried by free paths of over 0.89 nm, in modes that hold 8.2% of the heat capacity. Half is carried by phonons that are faster than 2.2 km/s, and half by those that live longer than 0.46 ps. These medians follow whichever modes still carry the heat, so more scattering can raise them.", "By frequency, in steps of 100 cm⁻¹ from zero, the shares of the heat are 26, 23, 25, 11, 8 and 4%, with 2% above 600. By branch, counted from the lowest at each wavevector, the first 6 carry 0, 0, 0, 0, 6 and 2%, and the other 102 together 91%.", "These are the 8 modes with the largest shares of the heat on this mesh of 225 wavevectors, each with its number of equivalent wavevectors, its frequency, speed and lifetime, and their joint share: branch 5 at q = (1/5, 0, 0), ×6, 36 cm⁻¹, 3.1 km/s, 2.8 ps, 2.7%; branch 10 at q = (1/5, 0, 0), ×6, 80 cm⁻¹, 7.5 km/s, 0.49 ps, 2.6%; branch 5 at q = (0, 1/5, 1/3), ×6, 40 cm⁻¹, 3.5 km/s, 1.6 ps, 1.5%; branch 10 at q = (0, 1/5, 1/3), ×6, 89 cm⁻¹, 6.4 km/s, 0.45 ps, 1.5%; branch 10 at q = (1/5, 0, 1/3), ×6, 80 cm⁻¹, 4.9 km/s, 0.46 ps, 0.9%; branch 34 at q = (1/5, 2/5, 1/3), ×12, 250 cm⁻¹, 3.8 km/s, 0.59 ps, 0.8%; branch 33 at q = (0, 1/5, 1/3), ×6, 234 cm⁻¹, 4.6 km/s, 0.73 ps, 0.7%; branch 34 at q = (1/5, 1/5, 1/3), ×12, 248 cm⁻¹, 3.7 km/s, 0.56 ps, 0.7%. The modes nearest Γ also stand for the longer waves that the mesh misses, so their shares, and those of the lowest frequencies, depend on the mesh. The four-phonon rates are sampled at random, so the lifetime and share of a mode that is scattered mostly that way can be far off.", "It would be 16% higher without four-phonon scattering, the same with one isotope of each element, and the same by relaxation times. Tunnelling between modes gives 63% of it, or 0.88 W/(m K), which is left out of the shares of the heat above. In grains of 100 nm, whose walls scatter every phonon, it is 1.39 W/(m K), or 100% as much. Of the heat in those grains, tunnelling aside, half is carried below 203 cm⁻¹ and nine tenths below 432, and the lowest three branches carry 1%. Tunnelling isn't calculated again for the mean values without four-phonon scattering, with one isotope of each element and in grains, but is held at 0.88 W/(m K).", "By the fitted force constants, the lowest optical mode at Γ is 30 cm⁻¹, moving the atoms mostly perpendicular to c, with 98% of its kinetic energy on Ag; and the lowest mode of the waves that double the cell, at q = (0, 0, 3/2), is 24 cm⁻¹, moving the atoms mostly perpendicular to c, with 97% of its kinetic energy on Ag. Under 40 cm⁻¹ the fit can be off by tens of cm⁻¹, and can hide a weak instability.", "At 300 K its phonons are strongly damped. Heat then also shifts their frequencies, which is left out, and can change the value by a third or more. The widths and the four-phonon share may be too high, and the conductivity too low, since the crystal has stiff bonds, with phonons up to 1236 cm⁻¹, and where such bonds swing, as in a molecular ion, this method can overstate four-phonon scattering.", "A separate calculation of its harmonic spectrum, by frozen waves, found no imaginary mode at its own wavevectors."]}, "run_times": {"this_property": ["Drawing of randomly displaced supercells: 3 s on 4 vCPUs (Intel Xeon).", "r²SCAN single point, 44 runs: from 12 s (108 atoms, 2 k-points) to 54 s (144 atoms, 2×2×2 k-mesh) on 16 vCPUs (AMD EPYC), summing to 19 min.", "r²SCAN DFPT permittivity and Born charges with their ground state (36 atoms, 50 k-points, further k-points of its own for the field's response): 54 s on 16 vCPUs (AMD EPYC).", "phono3py and FourPhonon, phonon Boltzmann transport with three-phonon scattering and randomly sampled four-phonon processes, after a fit of force constants to given forces (36 atoms, 225 three-phonon q-points): 8.7 min on 16 vCPUs (Intel Xeon).", "Together these used 7.7 vCPU-hours."]}}